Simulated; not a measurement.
{"property": "structure and energy of a dislocation's core", "host": "Al", "host_structure": "fcc", "dislocation": "1/2⟨110⟩ 60° dislocation", "burgers_vector": "1/2⟨110⟩, 2.84 Å long", "line": "⟨110⟩", "glide_plane": "{111}", "series": "The 1/2⟨110⟩ 60° dislocation by host and by form, and the dislocations of Al.", "cell": "A periodic cell of 210 atoms, 2.8 Å long along the line, has two straight dislocations of opposite sign. Each lies 24 Å from the nearest other, and the cell was strained to cancel its mean normal stresses across the line, which leaves shear stresses of up to 0.3 GPa. Like dislocations repeat every 43 Å on a glide plane, which makes a split or spread core narrower than a lone one.", "method": "Plane-wave PAW DFT, at 0 K, with no vibrations or spin–orbit coupling. Every run has a cutoff of 330 eV (the middle of its fade, and below the program's default for many elements) and Gaussian smearing of 0.25 eV. PBEsol relaxed the structures, at its own lattice. The values in r²SCAN and RPBE are single points on those, scaled to each one's own volume. Each supercell's energy follows the DFT code's search for lower electronic states, magnetic ones included. Forces are under 0.005 eV/Å on a 1×1×6 k-mesh that is shifted by a quarter step. The final energies are on nine shifted meshes, of 1×1×14 in PBEsol, r²SCAN and RPBE. Their mean stands for one with 3×3 points across the line, and twice as many along it as each has.", "search": "Classical potentials, fitted to other crystals of this sort or to this one, relaxed 60 starts from elasticity, some after heating. DFT relaxed 2 of their lowest results. Only neutral cells of this period were tried.", "definition": "Energies are for each Å of one dislocation, as the mean of the two. The excess is over the same atoms in the perfect crystal, and depends on this cell. The core's energy is that less the array's anisotropic elastic energy, for unsplit dislocations with a core radius of b. So it includes the splitting, whose width this cell sets. The excess volume is the cell's over the crystal's for the same atoms, at the crystal's length along the line. It includes the change that would cancel the final meshes' mean normal stresses across the line, by linear elasticity.", "known_errors": "Three cores were compared with electron micrographs, within a check that failed on semiconductors. r²SCAN makes Al's Lomer core compact, as seen. In PBEsol, Ti's prismatic edge is 7% too narrow, and the partials of Al's 60° dislocation are 24% too far apart (18–36% by other fits, with 30% allowed). Energies, bond lengths and all other cores, including every bcc one, are unchecked. In 8 split or spread cores, a cell with about a third fewer atoms raised the core's energy by 0.02 eV/Å (13%) on average, so a lone dislocation's is probably much lower, as the cell squeezes the splitting. Those tests of size had coarser k-meshes. The structure and its widths are from the relaxation's coarse mesh. In 58 tests of r²SCAN, PBEsol and RPBE on small cells, these settings gave forces within 0.5% of those at 600 eV with the default cores.", "doubts": ["Some of these results are doubtful; see the notes after them."], "excess_energy_eV_per_ang": {"PBEsol": 0.402, "r²SCAN": 0.496, "RPBE": 0.368}, "agreement": "They span 0.128 eV/Å, or 30% of their mean size.", "in_PBEsol": {"core_energy_eV_per_ang": 0.109, "elastic_energy_eV_per_ang": 0.293, "prefactor_K_eV_per_ang": 0.177, "excess_volume_ang3_per_ang": 3.3, "crystal": {"lattice_ang": {"a": 4.015}, "stiffness_GPa": {"C11": 119, "C12": 64, "C44": 37}}}, "structure_in_PBEsol": {"about": "z is along the line, and y normal to {111}. The atoms nearest to a core are given as element, x, y and z in Å from its middle, and Löwdin charge in e (less the cell's mean).", "cell_ang": [[43.39, 0.0, -0.71], [1.28, 27.78, 0.74], [0.0, 0.0, 2.84]], "one of the two cores": {"atoms_unlike_the_crystal's_by_common_neighbour_analysis_in_2.84_ang_of_line": {"hcp": 4, "other": 4}, "least_and_greatest_Voronoi_volume_percent_over_the_crystal's": [-2.6, 8.2], "x_ang_at_which_the_edge_component's_slip_reaches_10_25_50_75_and_90_percent": [-9.2, -4.7, -0.6, 4.2, 9.0], "atoms": ["Al -0.32 -1.01 0.04 -0.02", "Al 2.01 -0.98 1.39 -0.01", "Al -2.63 -1.02 1.49 -0.03", "Al 0.18 1.36 1.61 0.01", "Al 4.37 -0.97 2.68 -0.02", "Al -2.54 1.38 0.16 0.01", "Al -4.96 -0.92 0.10 -0.02", "Al 2.83 1.39 0.30 0.00", "Al 6.75 -0.88 1.09 -0.01", "Al -5.22 1.47 1.59 0.01", "Al -7.32 -0.78 1.54 0.00", "Al 5.49 1.44 2.06 0.00", "Al 9.15 -0.77 2.40 0.00", "Al -7.81 1.58 0.19 0.00", "Al -9.72 -0.66 0.13 0.00", "Al 8.06 1.52 0.78 0.00", "Al 11.58 -0.66 0.92 0.00", "Al -12.15 -0.55 1.56 0.00", "Al -10.35 1.69 1.61 0.00", "Al 10.59 1.62 2.24 0.00", "Al 0.49 -3.37 1.34 0.00", "Al -1.88 -3.38 2.81 0.00", "Al 2.87 -3.35 2.69 0.01", "Al -4.26 -3.31 1.43 0.01", "Al 5.26 -3.29 1.18 0.01", "Al 14.02 -0.57 2.30 0.00", "Al -6.64 -3.18 0.04 0.00", "Al -0.79 3.62 0.32 0.01", "Al 1.84 3.64 1.83 0.01", "Al -12.86 1.79 0.19 0.00", "Al -14.60 -0.47 0.14 0.00", "Al 13.09 1.71 0.83 0.00", "Al 7.66 -3.18 2.51 0.00", "Al -3.40 3.67 1.69 0.01", "Al -9.03 -3.05 1.48 0.00", "Al 4.47 3.67 0.61 0.01", "Al 10.06 -3.07 1.02 0.00", "Al -5.99 3.78 0.26 0.00", "Al -11.43 -2.93 0.08 0.00", "Al 16.48 -0.49 0.86 0.00"]}}, "notes_on_the_results": {"doubts": ["Its shear moduli moved by 10 to 20% between the two finest k-meshes tried, and K and the core's energy rest on them."]}, "run_times": ["PBEsol relaxations of a clean dipole's atoms and cell, in the DFT code, 2 runs (210 atoms): 524 to 540 s each on 8 vCPUs (AMD EPYC).", "PBEsol single point of a clean dipole, with a search for lower electronic states, in the DFT code, 7 runs (210 atoms): 14 to 16 s each on one H100.", "PBEsol single point of a clean dipole, with a search for lower electronic states, in the DFT code, 2 runs (210 atoms): 328 to 348 s each on 16 vCPUs (Intel Xeon).", "r²SCAN single point of a clean dipole, with a search for lower electronic states, in the DFT code, 4 runs (210 atoms): 18 to 19 s each on one H100.", "r²SCAN single point of a clean dipole, with a search for lower electronic states, in the DFT code, 5 runs (210 atoms): 278 to 504 s each on 16 vCPUs (AMD EPYC, Intel Xeon).", "RPBE single point of a clean dipole, with a search for lower electronic states, in the DFT code, 5 runs (210 atoms): 15 to 18 s each on one H100.", "RPBE single point of a clean dipole, with a search for lower electronic states, in the DFT code, 4 runs (210 atoms): 199 to 398 s each on 16 vCPUs (AMD EPYC, Intel Xeon)."]}